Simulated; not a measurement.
{"property": "cleavage", "host": "IrO2", "host_structure": "rutile-type", "plane": "(1 1 0)", "series": ["The cleavage of rutile-type IrO2", "The cleavage of rutile-type crystals on (1 1 0)"], "definition": "The work of separation is the energy to part the crystal at a cut, per unit area, and so is the sum of the two new faces' energies. The rigid one moves the two sides apart with no atom relaxed, and the traction is its slope with the opening. The cut is the one with the lowest relaxed work that was found in the plane's own cell, and the lowest work also counts any wider cell that was searched. Griffith's toughness is the stress intensity at which a sharp mode-I crack on this plane releases the lowest work, by anisotropic elasticity in plane strain. It is given as a range over the directions of the crack's front. It leaves out lattice trapping and plastic flow, so a ductile metal's real toughness is far higher. The z axis is the plane's normal, so a slab's upper face is (1 1 0).", "method": "r²SCAN in VASP 6.6.1 (a patched build), on 30 atoms that are 15.9 Å thick, in a cell of 3.16 × 6.35 Å, with about 12.5 Å of vacuum once they're apart. The learned potential PET-MAD ranked 13 cuts of the plane's own cell, and searched the lowest for other forms, in 112 relaxations from shakes and bursts of heat. It searched 3 doubled cells likewise, for reconstructions and stepped cuts, in 387 more. r²SCAN then relaxed the starts that are listed, and every value and structure here is DFT's. No atom was added or removed, and a reconstruction of a longer period would be missed. Forms in which N or O pairs as in a molecule were left out, where there was any other. Proposed forms in which a layer peels off were left out, since in a metastable crystal they begin another phase. So were clean faces on which the search's heat or hard shakes had put an atom on another element's site, or sunk one metal below another, which takes diffusion. The slab's middle, with 8 of its atoms, was held as in the crystal. The rest was relaxed on 24 k-points, and the energy is on 72 k-points, with Methfessel–Paxton smearing of 0.2 eV and, where its faces differ, a dipole correction. A relaxation had that only if the slab has a gap and its two vacuum levels differ by over 1 eV. The closed cell has the same points in the plane, and its cut was opened by lengthening its third vector, with fewer points along that as it opens, which can move the curve's tail by up to 3% of the work. All values are from plane waves to 600 eV and the PAW datasets Ir_sv_GW and O_GW_new. Stresses were corrected for the basis's Pulay stress. Moments, parallel on each face, were tried on any d elements among the atoms that lose bonds. A magnetic state is given if it's over 4 meV lower, so where moments are just setting in, a traction can be too high by a few per cent of the peak. PBEsol, RPBE and r²SCAN+rVV10 repeated the key energies, and the traction at r²SCAN's peak, as single points on its structures, strained to their own lattices, but for r²SCAN+rVV10, which is on r²SCAN's. The other functionals had the starting moments of r²SCAN's magnetic states, and tried no others. Bader's charges are from critic2. Neighbours are listed out to 2.39 Å, or to 1.22 times the nearest one's distance if that is more, and gaps are those on the k-mesh. There is no spin–orbit coupling, zero-point motion or temperature.", "known_errors": "The main method missed its check against published measurements, most of them taken from abstracts or at second hand: Griffith's toughness was off by 64% (1.3 MPa√m) at the median of 12 measured planes of metallic crystals, and too low in 9, as plastic flow adds to the real one, and the order was right in 60% of the pairs whose measurements differ by over 30%. The plane of lowest toughness was one that is seen to cleave most readily in 36 of 47 crystals. In a sample of planes, a finer k-mesh or a thicker slab moved the work by under 1%, but by 3% where a face reconstructs deeply. Single points in a second code, our DFT code, on the same structures gave most works within 2%, and all within about 4%. With dispersion a slab still attracts its images: twice the vacuum raised such functionals' works by up to 0.013 J/m², which is 3% of a layered crystal's. A harder search of the wider cells was then added wherever a wider form competes, except in metallic elements, but such a plane may have a still lower one. The traction is that of the cut of the lowest rigid work, and on the learned potential another cut's peak is over 10% lower in 4% of planes.", "doubts": ["Some of these results are doubtful; see the notes after them."], "rigid_work_of_separation_J_per_m2": {"r2SCAN": 3.69, "PBEsol": 3.56, "RPBE": 2.62, "r2SCAN+rVV10": 4.23}, "relaxed_work_of_separation_J_per_m2": {"r2SCAN": 3.54, "PBEsol": 3.4, "RPBE": 2.43, "r2SCAN+rVV10": 4.08}, "agreement_on_the_lowest_work": "The methods span 1.65 J/m², or 49% of their mean size.", "peak_traction_GPa": {"r2SCAN": 34.5, "PBEsol": 34.7, "RPBE": 26.3, "r2SCAN+rVV10": 36.6}, "agreement_on_the_traction": "The methods span 10.3 GPa, or 31% of their mean size.", "opening_at_the_peak_r2SCAN_ang": 0.37, "Griffith_toughness_r2SCAN_MPa_sqrt_m": [0.91, 1.21], "stiffness_along_the_normal_r2SCAN_GPa": 539, "cut": {"bonds_broken_in_the_cell": "2 Ir–O of 1.96 Å", "outermost_atoms": "1 O on both faces", "gap_between_its_atomic_planes_ang": 0.74, "bonds_broken_per_nm2": 10.0, "rigid_work_per_broken_bond_r2SCAN_eV": 2.31}, "perfect_crystal_r2SCAN": {"space_group": "P4_2/mnm (136)", "conventional_cell_to_which_the_indices_refer": {"a_ang": 4.488, "c_ang": 3.161}, "atoms": [{"element": "O", "neighbours_ang": "1 Ir at 1.958, 2 Ir at 1.994", "bader_charge_e": -0.92}, {"element": "Ir", "neighbours_ang": "2 O at 1.958, 4 O at 1.994", "bader_charge_e": 1.83}]}, "rigid_opening_r2SCAN": {"columns": ["opening_ang", "energy_J_per_m2", "traction_GPa"], "rows": ["0 | 0.0 | 0.02", "0.15 | 0.223 | 25.7", "0.3 | 0.684 | 33.9", "0.37 | 0.924 | 34.5", "0.45 | 1.198 | 33.7", "0.6 | 1.679 | 30.1", "0.8 | 2.217 | 23.7", "1.05 | 2.713 | 16.3", "1.4 | 3.146 | 9.09", "1.9 | 3.451 | 3.84", "2.6 | 3.607 | 1.18", "3.6 | 3.671 | 0.3", "apart | 3.692 | –"]}, "starts_on_the_coarser_mesh_r2SCAN": [{"start": "the rigid cut", "work_J_per_m2": 3.54}, {"start": "the rigid cut", "cut": {"bonds_broken_in_the_cell": "3 Ir–O of 1.96 Å, 2 Ir–O of 1.99 Å", "outermost_atoms": "1 O on both faces", "shape": "the sides interlock by 1.21 Å"}, "work_J_per_m2": 6.29}, {"start": "the potential's lowest", "cut": {"bonds_broken_in_the_cell": "3 Ir–O of 1.96 Å, 2 Ir–O of 1.99 Å", "outermost_atoms": "1 O on both faces", "shape": "the sides interlock by 1.21 Å"}, "work_J_per_m2": 4.56}, {"start": "a trial of moments", "work_J_per_m2": 3.54, "ended": "as the one given"}, {"start": "a shake of the best", "work_J_per_m2": 3.54}], "relaxed_slab_r2SCAN": {"work_function_eV": 6.03, "outermost_atoms_of_either_face": [{"element": "O", "depth_ang": 0.0, "moved_outwards_ang": -0.02, "moved_sideways_ang": 0.0, "neighbours_ang": "2 Ir at 1.964", "bader_charge_e": -0.8}, {"element": "O", "depth_ang": 1.15, "moved_outwards_ang": 0.04, "moved_sideways_ang": 0.0, "neighbours_ang": "1 Ir at 1.959, 2 Ir at 1.995", "bader_charge_e": -0.92}, {"element": "Ir", "depth_ang": 1.17, "moved_outwards_ang": 0.03, "moved_sideways_ang": 0.0, "neighbours_ang": "4 O at 1.962, 2 O at 2.005", "bader_charge_e": 1.9}, {"element": "Ir", "depth_ang": 1.25, "moved_outwards_ang": -0.05, "moved_sideways_ang": 0.0, "neighbours_ang": "1 O at 1.915, 4 O at 1.995", "bader_charge_e": 1.63}, {"element": "O", "depth_ang": 2.4, "moved_outwards_ang": 0.01, "moved_sideways_ang": 0.0, "neighbours_ang": "1 Ir at 1.957, 2 Ir at 2.005", "bader_charge_e": -0.92}], "structure": {"cell_ang": [[3.161, 0.0, 0.0], [0.0, 6.347, 0.0], [0.0, 0.0, 27.6]], "atoms_ang": ["O 0.000 0.000 6.266", "Ir 0.000 3.173 7.517", "Ir -1.581 0.000 7.433", "O -1.581 1.959 7.421", "O -1.581 -1.959 7.421", "O 0.000 0.000 8.666", "O 0.000 3.173 9.432", "Ir 0.000 6.347 10.624", "Ir -1.581 3.173 10.639", "O -1.581 5.134 10.624", "O -1.581 1.213 10.624", "O 0.000 3.173 11.853", "O 0.000 6.347 12.597", "Ir 0.000 9.520 13.812", "Ir -1.581 6.347 13.812", "O -1.581 8.305 13.812", "O -1.581 4.388 13.812", "O 0.000 6.347 15.027", "O 0.000 9.520 15.770", "Ir 0.000 12.694 17.000", "Ir -1.581 9.520 16.985", "O -1.581 11.481 17.000", "O -1.581 7.560 17.000", "O 0.000 9.520 18.192", "O 0.000 12.694 18.958", "Ir 0.000 15.867 20.107", "Ir -1.581 12.694 20.191", "O -1.581 14.653 20.203", "O -1.581 10.735 20.203", "O 0.000 12.694 21.358"]}}, "notes_on_the_results": {"doubts": ["From either of two starts, a single point for r²SCAN's value kept under half the moments of the state that it repeats, so it may be another magnetic state's.", "From either of two starts, a single point for PBEsol's value kept under half the moments of the state that it repeats, so it may be another magnetic state's.", "From either of two starts, a single point for RPBE's value kept under half the moments of the state that it repeats, so it may be another magnetic state's.", "From either of two starts, a single point for r²SCAN+rVV10's value kept under half the moments of the state that it repeats, so it may be another magnetic state's."]}, "run_times": ["r²SCAN relaxation of the crystal, in VASP (6 atoms): 349 s on 32 vCPUs (AMD EPYC).", "a search of cuts and their faces on the learned potential PET-MAD (30 atoms): 280 s on 16 vCPUs (Intel Xeon).", "r²SCAN relaxation of a slab, in VASP, 6 runs (30 atoms): 694 to 6,224 s each on 32 vCPUs (AMD EPYC, Intel Xeon).", "r²SCAN relaxation of a slab, from a shake, in VASP (30 atoms): 3,263 s on 32 vCPUs (AMD EPYC).", "r²SCAN single point of a slab, in VASP, 5 runs (30 atoms): 339 to 2,843 s each on 32 vCPUs (AMD EPYC).", "r²SCAN single point of the closed cell, in VASP (30 atoms): 523 s on 32 vCPUs (AMD EPYC).", "r²SCAN single point of a partly opened cut, in VASP, 11 runs (30 atoms): 430 to 972 s each on 32 vCPUs (AMD EPYC, Intel Xeon).", "PBEsol relaxation of the crystal, in VASP (6 atoms): 69 s on 32 vCPUs (AMD EPYC).", "PBEsol single point of the closed cell, in VASP (30 atoms): 239 s on 32 vCPUs (Intel Xeon).", "PBEsol single point of a slab, in VASP, 3 runs (30 atoms): 484 to 1,129 s each on 32 vCPUs (AMD EPYC).", "PBEsol single point of a partly opened cut, in VASP (30 atoms): 347 s on 32 vCPUs (AMD EPYC).", "RPBE relaxation of the crystal, in VASP (6 atoms): 79 s on 32 vCPUs (Intel Xeon).", "RPBE single point of the closed cell, in VASP (30 atoms): 233 s on 32 vCPUs (AMD EPYC).", "RPBE single point of a slab, in VASP, 3 runs (30 atoms): 598 to 917 s each on 32 vCPUs (AMD EPYC, Intel Xeon).", "RPBE single point of a partly opened cut, in VASP (30 atoms): 368 s on 32 vCPUs (AMD EPYC).", "r²SCAN+rVV10 single point of the closed cell, in VASP (30 atoms): 472 s on 32 vCPUs (AMD EPYC).", "r²SCAN+rVV10 single point of a slab, in VASP, 3 runs (30 atoms): 736 to 2,060 s each on 32 vCPUs (AMD EPYC, Intel Xeon).", "r²SCAN+rVV10 single point of a partly opened cut, in VASP (30 atoms): 649 s on 32 vCPUs (AMD EPYC).", "a search of faces in a wider cell on the learned potential PET-MAD, 3 runs (60 atoms): 414 to 949 s each on 16 vCPUs (Intel Xeon).", "r²SCAN phonons and stiffness of the unstrained crystal, in VASP (24 atoms): 1,745 s on 32 vCPUs (AMD EPYC)."]}